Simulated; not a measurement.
{"series": "The ions of ScMeₙ, in the gas", "what_changes": "the number of Me ligands, n", "about": "These values are gathered from the members' own records, and the series may have further members that aren't given here. A pair of members is compared in the methods that have both. The methods disagree on it if two put it in opposite orders, each by more than any stated margin, and it's otherwise too close to tell if one is within that margin. Signs are counted likewise. A percentage is null where the mean size is within the margin. Agreement between methods doesn't show that they're right.", "quantities": [{"quantity": "the vertical ionisation energy, in eV", "methods_and_checks": ["Single points in PySCF, in a triple-zeta basis with diffuse functions (quadruple zeta for CCSD(T)), on ωB97X-D3(BJ) structures, with a shared spin–orbit shift and, unless the value is vertical, zero-point energy. A member may never have been made. The check that follows covers only the members that are marked as within it. On 24 measured vertical ionisation energies of transition metals' compounds (d⁰ and d¹⁰ halides and oxides, metallocenes and two carbonyls), ωB97M-V is off by a mean of 0.22 eV (2.3%), which passes the limit of 5% that was set beforehand, as do its trends."], "members": [{"member": "ScMe", "note": "The lowest state of ScMe⁺ at the neutral's structure differs from the neutral's by more than one electron's orbital, so a spectrum's first strong band may be another's. In ωB97M-V, ScMe is a mixture of spins (⟨S²⟩ is 0.18, against 0.00 for a pure singlet), and no energy is corrected for that.", "ωB97M-V": 6.13, "PBE0-D3(BJ)": 6.08, "r²SCAN-D4": 6.07, "B2GP-PLYP-D3(BJ)": 6.21, "CCSD(T)": 6.46}, {"member": "ScMe2", "ωB97M-V": 6.12, "PBE0-D3(BJ)": 6.15, "r²SCAN-D4": 6.1, "B2GP-PLYP-D3(BJ)": 6.17, "CCSD(T)": 6.18}, {"member": "ScMe3", "ωB97M-V": 8.94, "PBE0-D3(BJ)": 8.58, "r²SCAN-D4": 8.32, "B2GP-PLYP-D3(BJ)": 8.8, "CCSD(T)": 8.99}], "agreement": {"margin": 0.05, "all methods": {"on_each_member's_sign": {"agree": 3, "disagree": 0}, "on_each_pair's_order": {"agree": 2, "disagree": 1}}, "PBE0-D3(BJ) against ωB97M-V": {"on_each_member's_sign": {"agree": 3, "disagree": 0}, "on_each_pair's_order": {"agree": 2, "disagree": 0, "too_close_to_tell": 1}, "mean_difference": -0.127, "mean_absolute_difference_as_percent_of_the_mean_size": 2.1, "mean_absolute_difference_in_changes_between_members_as_percent_of_their_mean_size": 13.8}, "r²SCAN-D4 against ωB97M-V": {"on_each_member's_sign": {"agree": 3, "disagree": 0}, "on_each_pair's_order": {"agree": 2, "disagree": 0, "too_close_to_tell": 1}, "mean_difference": -0.233, "mean_absolute_difference_as_percent_of_the_mean_size": 3.3, "mean_absolute_difference_in_changes_between_members_as_percent_of_their_mean_size": 21.3}, "B2GP-PLYP-D3(BJ) against ωB97M-V": {"on_each_member's_sign": {"agree": 3, "disagree": 0}, "on_each_pair's_order": {"agree": 2, "disagree": 0, "too_close_to_tell": 1}, "mean_difference": -0.00333, "mean_absolute_difference_as_percent_of_the_mean_size": 1.3, "mean_absolute_difference_in_changes_between_members_as_percent_of_their_mean_size": 7.8}, "CCSD(T) against ωB97M-V": {"on_each_member's_sign": {"agree": 3, "disagree": 0}, "on_each_pair's_order": {"agree": 2, "disagree": 0, "too_close_to_tell": 1}, "mean_difference": 0.147, "mean_absolute_difference_as_percent_of_the_mean_size": 2.1, "mean_absolute_difference_in_changes_between_members_as_percent_of_their_mean_size": 9.9}}}, {"quantity": "the adiabatic ionisation energy, in eV", "methods_and_checks": ["Single points in PySCF, in a triple-zeta basis with diffuse functions (quadruple zeta for CCSD(T)), on ωB97X-D3(BJ) structures, with a shared spin–orbit shift and, unless the value is vertical, zero-point energy. A member may never have been made. Each ion has the lowest form that any start reached. Other isomers weren't searched for, and may lie lower. The check that follows covers only the members that are marked as within it. On 23 measured adiabatic ionisation energies of transition metals' compounds (small oxides, carbonyls, Cp compounds and three monofluorides), ωB97M-V is off by a mean of 0.22 eV (2.9%), which passes the limit of 5% that was set beforehand, as do its trends."], "members": [{"member": "ScMe", "note": "In ωB97M-V, ScMe is a mixture of spins (⟨S²⟩ is 0.18, against 0.00 for a pure singlet), and no energy is corrected for that.", "ωB97M-V": 6.12, "PBE0-D3(BJ)": 6.08, "r²SCAN-D4": 6.07, "B2GP-PLYP-D3(BJ)": 6.21, "CCSD(T)": 6.45}, {"member": "ScMe2", "ωB97M-V": 6.0, "PBE0-D3(BJ)": 6.02, "r²SCAN-D4": 5.97, "B2GP-PLYP-D3(BJ)": 6.06, "CCSD(T)": 6.08}, {"member": "ScMe3", "ωB97M-V": 8.17, "PBE0-D3(BJ)": 7.99, "r²SCAN-D4": 7.83, "B2GP-PLYP-D3(BJ)": 8.09, "CCSD(T)": 8.23}], "agreement": {"margin": 0.05, "all methods": {"on_each_member's_sign": {"agree": 3, "disagree": 0}, "on_each_pair's_order": {"agree": 3, "disagree": 0}}, "PBE0-D3(BJ) against ωB97M-V": {"on_each_member's_sign": {"agree": 3, "disagree": 0}, "on_each_pair's_order": {"agree": 3, "disagree": 0}, "mean_difference": -0.0667, "mean_absolute_difference_as_percent_of_the_mean_size": 1.2, "mean_absolute_difference_in_changes_between_members_as_percent_of_their_mean_size": 9.2}, "r²SCAN-D4 against ωB97M-V": {"on_each_member's_sign": {"agree": 3, "disagree": 0}, "on_each_pair's_order": {"agree": 3, "disagree": 0}, "mean_difference": -0.14, "mean_absolute_difference_as_percent_of_the_mean_size": 2.1, "mean_absolute_difference_in_changes_between_members_as_percent_of_their_mean_size": 14.3}, "B2GP-PLYP-D3(BJ) against ωB97M-V": {"on_each_member's_sign": {"agree": 3, "disagree": 0}, "on_each_pair's_order": {"agree": 3, "disagree": 0}, "mean_difference": 0.0233, "mean_absolute_difference_as_percent_of_the_mean_size": 1.1, "mean_absolute_difference_in_changes_between_members_as_percent_of_their_mean_size": 7.8}, "CCSD(T) against ωB97M-V": {"on_each_member's_sign": {"agree": 3, "disagree": 0}, "on_each_pair's_order": {"agree": 3, "disagree": 0}, "mean_difference": 0.157, "mean_absolute_difference_as_percent_of_the_mean_size": 2.3, "mean_absolute_difference_in_changes_between_members_as_percent_of_their_mean_size": 12.4}}}, {"quantity": "the adiabatic electron affinity, in eV", "methods_and_checks": ["Single points in PySCF, in a triple-zeta basis with diffuse functions (quadruple zeta for CCSD(T)), on ωB97X-D3(BJ) structures, with a shared spin–orbit shift and, unless the value is vertical, zero-point energy. A member may never have been made. Each ion has the lowest form that any start reached. Other isomers weren't searched for, and may lie lower. The check that follows covers only the members that are marked as within it. On 36 measured adiabatic electron affinities of transition metals' compounds (mostly oxides and carbonyls, with only two halides), ωB97M-V is off by a mean of 0.20 eV (9.8%), which passes the limit of 12% that was set beforehand, as do its trends."], "members": [{"member": "ScMe", "note": "In ωB97M-V, ScMe is a mixture of spins (⟨S²⟩ is 0.18, against 0.00 for a pure singlet), and no energy is corrected for that.", "ωB97M-V": 0.56, "PBE0-D3(BJ)": 0.65, "r²SCAN-D4": 0.6, "B2GP-PLYP-D3(BJ)": 0.53, "CCSD(T)": 0.55}, {"member": "ScMe2", "note": "In the reference determinant of CCSD(T), ScMe2⁻ is a mixture of spins (⟨S²⟩ is 0.45, against 0.00 for a pure singlet), which makes CCSD(T) less sure.", "ωB97M-V": 0.73, "PBE0-D3(BJ)": 0.66, "r²SCAN-D4": 0.73, "B2GP-PLYP-D3(BJ)": 0.78, "CCSD(T)": 0.95}, {"member": "ScMe3", "ωB97M-V": 0.53, "PBE0-D3(BJ)": 0.68, "r²SCAN-D4": 0.75, "B2GP-PLYP-D3(BJ)": 0.65, "CCSD(T)": 0.71}], "agreement": {"margin": 0.05, "all methods": {"on_each_member's_sign": {"agree": 3, "disagree": 0}, "on_each_pair's_order": {"agree": 0, "disagree": 0, "too_close_to_tell": 3}}, "PBE0-D3(BJ) against ωB97M-V": {"on_each_member's_sign": {"agree": 3, "disagree": 0}, "on_each_pair's_order": {"agree": 0, "disagree": 0, "too_close_to_tell": 3}, "mean_difference": 0.0567, "mean_absolute_difference_as_percent_of_the_mean_size": 17.0, "mean_absolute_difference_in_changes_between_members_as_percent_of_their_mean_size": 110.0}, "r²SCAN-D4 against ωB97M-V": {"on_each_member's_sign": {"agree": 3, "disagree": 0}, "on_each_pair's_order": {"agree": 1, "disagree": 0, "too_close_to_tell": 2}, "mean_difference": 0.0867, "mean_absolute_difference_as_percent_of_the_mean_size": 14.3, "mean_absolute_difference_in_changes_between_members_as_percent_of_their_mean_size": 110.0}, "B2GP-PLYP-D3(BJ) against ωB97M-V": {"on_each_member's_sign": {"agree": 3, "disagree": 0}, "on_each_pair's_order": {"agree": 2, "disagree": 0, "too_close_to_tell": 1}, "mean_difference": 0.0467, "mean_absolute_difference_as_percent_of_the_mean_size": 11.0, "mean_absolute_difference_in_changes_between_members_as_percent_of_their_mean_size": 75.0}, "CCSD(T) against ωB97M-V": {"on_each_member's_sign": {"agree": 3, "disagree": 0}, "on_each_pair's_order": {"agree": 2, "disagree": 0, "too_close_to_tell": 1}, "mean_difference": 0.13, "mean_absolute_difference_as_percent_of_the_mean_size": 22.5, "mean_absolute_difference_in_changes_between_members_as_percent_of_their_mean_size": 115.0}}}, {"quantity": "the peak of the total cross section for ionisation by electrons, in Å²", "methods_and_checks": ["The binary-encounter-Bethe (BEB) model, on PySCF's Hartree–Fock orbitals with its threshold moved to DFT's ionisation energy, or on G₀W₀'s levels from ωB97X-D3(BJ). Both have core potentials beyond Ne. On 1 measured peak cross section of a transition metal's compound, BEB on Hartree–Fock's levels is off by 0.30 Å² (2.0%), but that is too few to judge."], "members": [{"member": "ScMe", "note": "In ωB97M-V, ScMe is a mixture of spins (⟨S²⟩ is 0.18, against 0.00 for a pure singlet), and no energy is corrected for that.", "BEB on Hartree–Fock's levels": 8.85, "BEB on G₀W₀'s levels": 9.13}, {"member": "ScMe2", "BEB on Hartree–Fock's levels": 11.0, "BEB on G₀W₀'s levels": 12.2}, {"member": "ScMe3", "BEB on Hartree–Fock's levels": 13.9, "BEB on G₀W₀'s levels": 14.9}], "agreement": {"BEB on G₀W₀'s levels against BEB on Hartree–Fock's levels": {"on_each_member's_sign": {"agree": 3, "disagree": 0}, "on_each_pair's_order": {"agree": 3, "disagree": 0}, "mean_difference": 0.827, "mean_absolute_difference_as_percent_of_the_mean_size": 7.3, "mean_absolute_difference_in_changes_between_members_as_percent_of_their_mean_size": 18.2}}}, {"quantity": "the mean static electronic polarisability, in Å³", "methods_and_checks": ["ωB97M-V without its VV10 term, in PySCF, with all electrons in x2c-TZVPPall and diffuse functions. The polarisability is the electronic part alone, from the dipole in small static fields. The check that follows covers only the members that are marked as within it. On 16 measured polarisabilities (of hydrides, halides, three metallocenes and OsO4), ωB97M-V is off by a mean of 0.31 Å³ (3.6%), which passes the limit of 6% that was set beforehand, as do its trends."], "members": [{"member": "ScMe", "note": "In ωB97M-V, ScMe is a mixture of spins (⟨S²⟩ is 0.18, against 0.00 for a pure singlet), and no energy is corrected for that.", "ωB97M-V": 17.4}, {"member": "ScMe2", "ωB97M-V": 17.0}, {"member": "ScMe3", "ωB97M-V": 11.9}]}]}